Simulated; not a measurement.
{"formula": "ScTa5C6", "space_group": "C2/m", "property": "electric field gradients and quadrupole couplings", "method": {"name": "r²SCAN", "program": "dft", "known_error": "In our tests on 74 crystals, 83 quadrupole couplings of various elements lay typically 10% from the measured ones, and within 25% four times in five, though small ones can be far off."}, "notes": ["The gradients are for atoms at rest. Vzz is the tensor's principal value of largest size. A coupling is the size of eQVzz/h, for the isotope's tabulated quadrupole moment Q (Stone, IAEA, INDC(NDS)-0833, 2021). A site's number counts its element's sites in the structure's order.", "Spin–orbit coupling is left out, which can move the gradients at and beside Ta. In our tests it moved some heavy elements' by next to nothing, and Bi's in Bi₂Se₃ by over half."], "caution": "Some of these results are doubtful; see the notes after them.", "structure": {"cell": {"a": 5.483, "b": 9.494, "c": 5.488, "beta": 109.48}, "sites": [["Sc", "2a", 0, 0, 0], ["Ta", "2d", 0, 0.5, 0.5], ["Ta", "4g", 0, 0.334, 0], ["Ta", "4h", 0, 0.1633, 0.5], ["C", "4i", 0.2529, 0, 0.7495], ["C", "8j", 0.2467, 0.3316, 0.7452]], "relaxed_in": "r²SCAN", "starting_structure": "a calculated one from the Alexandria database"}, "values": {"sites": {"Sc": {"Vzz_1e21_V_per_m2": -0.26, "asymmetry": 0.15, "Vzz_axis": "towards a neighbouring C", "isotope": "45Sc", "quadrupole_coupling_size_MHz": 1.41, "highest_NQR_line_MHz": 0.301}, "Ta1": {"Vzz_1e21_V_per_m2": 6.03, "asymmetry": 0.59, "isotope": "181Ta", "quadrupole_coupling_size_MHz": 462, "highest_NQR_line_MHz": 95.4}, "Ta2": {"Vzz_1e21_V_per_m2": 3.44, "asymmetry": 0.11, "isotope": "181Ta", "quadrupole_coupling_size_MHz": 264, "highest_NQR_line_MHz": 56.4}, "Ta3": {"Vzz_1e21_V_per_m2": 3.99, "asymmetry": 0.03, "isotope": "181Ta", "quadrupole_coupling_size_MHz": 306, "highest_NQR_line_MHz": 65.6}, "C1": {"Vzz_1e21_V_per_m2": -0.03}, "C2": {"Vzz_1e21_V_per_m2": -0.1, "asymmetry": 0.51}}}, "ground_state": {"method": "r²SCAN", "program": "dft", "energy_above_hull_meV_per_atom": 0, "magnetic_order": "none"}, "notes_on_the_results": {"notes": ["At Ta1, Ta2, Ta3, C1 and C2, a coarser mesh of k-points may change the gradient by up to a quarter, or by 0.04 × 10²¹ V/m² where it is small.", "At C1 the asymmetry comes out as 0.23. Only Vzz is given as a value, and it shows only that the gradient is near zero, since in a metal so small a one may be mostly the k-mesh's noise."]}, "run_times": {"this_property": ["r²SCAN single point with electric field gradients, 2 runs (12 atoms): 10 s (9×9×9 k-mesh) and 18 s (1,584 k-points) on 16 vCPUs (AMD EPYC)."]}}